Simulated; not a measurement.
{"formula": "La2O3", "space_group": "P-3m1", "property": "Seebeck coefficient against doping and temperature", "of": {"carriers": "electrons"}, "method": {"name": "Boltzmann equation at a constant relaxation time, on r²SCAN's bands with spin–orbit coupling", "program": "The DFT code and BoltzTraP2 26.3.1", "known_error": "In our only tests with gaps over 1 eV in r²SCAN, on three oxides and TiCoSb, whose gaps reach 2.2 eV, it fell short of all 14 measured coefficients, typically by a third."}, "notes": ["BoltzTraP2 interpolated the bands from 239 k-points that symmetry leaves distinct, and misses further points near the edges by about 1 meV.", "Each mass is that of one parabolic band with as many electrons and the same conductivity or Seebeck coefficient.", "The values without an axis are for grains of all orientations side by side.", "While one sign of carrier conducts, the coefficient depends on how the relaxation time changes with energy, and not on its length. The second set of values has scattering in proportion to the density of states, which in doped crystals missed measurements by more, nearly always falling short, and sometimes had the wrong sign.", "Doping only moves the Fermi level in the static crystal's bands, which is crude at 10²¹ per cm³. Phonon drag and polarons are left out, and whether the crystal can be so doped or so heated isn't calculated.", "The remaining notes are on the crystal's structure and ground state.", "The gap in r²SCAN is typically 20 to 30% too narrow, by our tests."], "caution": "Some of these results are doubtful; see the notes after them.", "structure": {"cell": {"a": 3.935, "c": 6.126}, "sites": [["La", "2d", "1/3", "2/3", 0.2461], ["O", "1a", 0, 0, 0], ["O", "2d", "1/3", "2/3", 0.6461]], "relaxed_in": "r²SCAN", "starting_structure": "a calculated one from the Materials Project"}, "values": {"net_doping_per_cm3": [1e+18, 1e+19, 1e+20, 1e+21], "seebeck_coefficient_microvolt_per_K": {"300 K": [-664, -467, -280, -126], "600 K": [-769, -570, -374, -185], "900 K": [-809, -611, -413, -217]}, "seebeck_coefficient_with_scattering_by_density_of_states_microvolt_per_K": {"300 K": [-552, -355, -172, -81], "600 K": [-694, -496, -304, -147], "900 K": [-764, -566, -370, -188]}, "seebeck_coefficient_by_axis_microvolt_per_K": {"a": {"300 K": [-639, -442, -255, -108], "600 K": [-747, -549, -353, -168], "900 K": [-794, -595, -398, -205]}, "c": {"300 K": [-694, -497, -308, -139], "600 K": [-786, -588, -390, -196], "900 K": [-820, -621, -423, -225]}}, "conductivity_over_relaxation_time_1e18_per_ohm_m_s": {"300 K": [0.017, 0.17, 1.6, 15], "600 K": [0.014, 0.14, 1.4, 13], "900 K": [0.013, 0.13, 1.3, 12]}, "conductivity_over_relaxation_time_by_axis_1e18_per_ohm_m_s": {"a": {"300 K": [0.014, 0.13, 1.3, 9.5], "600 K": [0.0095, 0.094, 0.93, 8.2], "900 K": [0.0079, 0.078, 0.78, 7.2]}, "c": {"300 K": [0.023, 0.23, 2.3, 25], "600 K": [0.024, 0.24, 2.4, 24], "900 K": [0.023, 0.23, 2.3, 23]}}, "fermi_level_above_the_conduction_band_bottom_eV": {"300 K": [-0.12, -0.06, 0.0, 0.09], "600 K": [-0.32, -0.2, -0.08, 0.06], "900 K": [-0.54, -0.36, -0.18, 0.02]}, "conductivity_mass_in_electron_masses": {"300 K": [1.7, 1.7, 1.7, 1.9], "600 K": [2.0, 2.0, 2.0, 2.1], "900 K": [2.2, 2.2, 2.2, 2.3]}, "seebeck_mass_in_electron_masses": {"300 K": [3.8, 3.8, 4.0, 4.8], "600 K": [4.2, 4.2, 4.2, 4.2], "900 K": [3.8, 3.8, 3.8, 3.7]}, "highest_power_factor_over_relaxation_time_1e10_W_per_m_K2_s": {"300 K": 23, "600 K": 46, "900 K": 58}, "doping_at_that_power_factor_per_cm3": {"300 K": 8e+20, "600 K": 1e+21, "900 K": 1e+21}, "seebeck_coefficient_at_that_power_factor_microvolt_per_K": {"300 K": -138, "600 K": -185, "900 K": -217}, "gap_of_these_bands_eV": 4.21}, "ground_state": {"method": "r²SCAN", "program": "dft", "energy_above_hull_meV_per_atom": 0, "magnetic_order": "none"}, "notes_on_the_results": {"notes": ["The bands have a gap of 4.21 eV, against a gap of 4.23 eV without spin–orbit coupling. r²SCAN puts empty f bands too low and filled ones too high, so these results would be unreliable if the narrow f bands of La lay near a band edge, which this calculation doesn't tell.", "Within 0.3 eV of their bottom, the conduction bands have minima at K (2 valleys) and at M (3 valleys, 0.06 eV higher). Valleys with a barrier of under 15 meV between them count as one.", "The highest power factor is sought among the dopings of 10¹⁷ to 10²¹ per cm³ that give the coefficient the carriers' own sign, and leave the Fermi level within 0.5 eV of the gap. At 600 and 900 K it is still rising at one of those limits."]}, "run_times": {"this_property": ["r²SCAN+SOC single point with band energies, 2 runs (5 atoms, 144 k-points): 12 s (bands at 6 k-points) and 25 s (bands at 54 k-points) on 4 vCPUs (AMD EPYC).", "r²SCAN+SOC single point with band energies (5 atoms, 144 k-points, bands at 219 k-points): 22 s on 16 vCPUs (AMD EPYC).", "BoltzTraP2, band interpolation and Boltzmann transport (5 atoms, 9 bands, 239 irreducible k-points): 8 s on 4 vCPUs (AMD EPYC).", "BoltzTraP2, band interpolation and search for valleys (5 atoms, 9 bands, 239 irreducible k-points): 3 s on 4 vCPUs (AMD EPYC).", "Together these used 9.1 vCPU-minutes."]}}